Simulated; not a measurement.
{"property": "binding energies and charge levels of a defect pair", "host": "bixbyite In₂O₃", "formula": "In2O3", "space_group": "Ia-3", "defect": "Mo on a site of In next to Zn on a site of In", "symbol": "Mo_In–Zn_In", "method": "The defects' values and the gaps are calculated by DFT, and not measured. The main ones are the hybrid HSE06's, with PBE0's and r²SCAN's beside them where those were obtained. The program is the DFT code, a plane-wave PAW code, at 420 eV, with one mean-value k-point in each supercell. In every functional the cell is held at r²SCAN's lattice, and the host's sites and the distances between them are r²SCAN's. At each charge r²SCAN relaxed many starts in the small cell (sites, bonds made or broken, spins and random moves), and the best of those in the main cell. HSE06 then relaxed the best few at the charges that might be stable, with further starts where a carrier might settle on one atom. PBE0, whose gap is wider, relaxed HSE06's lowest states again. Charged cells have Kumagai and Oba's correction (Phys. Rev. B 89, 195205), by our own code, with the static permittivity. Band edges are the perfect crystal's in the same functional, a hybrid's from a coarse mesh plus r²SCAN's change to a fine one, and they aren't shifted to the measured gap. As a check of the size, r²SCAN's lowest structures were relaxed again in the large cell. There is no spin–orbit coupling, dispersion term or vibrational energy. Each run's spin is collinear and fixed. Open shells with no net spin were tried only on dangling bonds in a covalent crystal, or where some moments had turned over by themselves. Holes on separate anions were mostly tried only with parallel spins, so their net spin is undecided.", "known_error": "Against 60 measured levels of pairs, most of them in Si and none a deep one in an oxide, this method's HSE06 missed by 0.09 eV on average and by at most 0.42, so close levels or spins may be in the wrong order, and 14 of the 60 came out metastable or at or beyond a band's edge. Against 18 measured binding energies HSE06 missed by 0.21 eV on average and by at most 0.74, nearly always binding too strongly. Other functionals' values weren't checked against measurements. Levels in wide-gap oxides and nitrides are probably less sure, since they move with the share of exact exchange. The large cell moved about 95% of r²SCAN's levels and bindings by 0.09 eV or less, though it tends to move a layered host's further. Searching 61 defects again, with three times the random moves, found a lower state in HSE06 for 5 of them, by 0.2 to 0.5 eV, and at 7 of 183 stable charges.", "definitions": "The two parts are nearest neighbours of their kinds of site, and an interstitial lies beside its partner or on an atom beside it. A binding energy is the separate parts' energy less the pair's, so it's positive where they attract. At a fixed charge the parts share it in the cheapest way that their counted states allow, which may leave a hole (h⁺) or an electron (e⁻) to the crystal. At a given Fermi level each has its own stable charge, and electrons come and go at that level. A neutral defect is the lowest of its neutral state and its charged ones with their carriers given to the crystal, at the band's edge or self-trapped. Each charge has the lowest sites, shape and spin that were found for it, so a level may join states on unlike sites. Levels are thermodynamic. Stable charges, structures and unlabelled values are HSE06's. A level at or just beyond an edge is of a localised state, and may lie inside the real gap, above all where HSE06's is too narrow. Another functional's values are for the same charges, from its own valence band, and may lie outside its own gap. They're left out where no such state was obtained in it, or its lowest isn't counted. A state isn't counted if a carrier has over 30% of its weight spread on the far half of the atoms, so shallow, hydrogen-like levels are missing, and such a donor or acceptor shows as charged across the gap. Nor is one in which the host breaks down at an extreme charge, by joining its anions with more holes than the parts bring or by further atoms leaving their sites, though most that have a milder charge's shape do count, as do most pairs with v_O at +2. Such states weren't searched in full. A state's energy is its cell's less the perfect cell's, with its electrons exchanged at the valence band's top and no reservoir for its atoms. Its nearest atoms are in Å from its middle. An atom's moment is the spin in its share of the cell, which can be a neighbour's dangling bond's. A small v is a vacancy.", "notes_with_values_in_HSE06_unless_they_name_another_method": ["Some of these results are doubtful; see the notes after them."], "band_gap_eV": {"HSE06": 2.6, "PBE0": 3.3, "r2SCAN": 1.66}, "binding_energies": {"at_fixed_charge": [{"reaction": "Mo_In(+3) + Zn_In(-1) → Mo_In–Zn_In(+2)", "binding_eV": {"HSE06": 1.39, "PBE0": 1.39, "r2SCAN": 1.41, "r2SCAN_in_the_large_cell": 1.38}}, {"reaction": "Mo_In(+2) + Zn_In(-1) → Mo_In–Zn_In(+1)", "binding_eV": {"HSE06": 1.03, "PBE0": 1.03, "r2SCAN": 1.0, "r2SCAN_in_the_large_cell": 0.99}}], "by_fermi_level_in_HSE06": [{"fermi_level": "the host's own trapped hole's", "reaction": "Mo_In(+3) + Zn_In(+1) + 2 e⁻ → Mo_In–Zn_In(+2)", "doubt": "Undecided, since in HSE06 it would move by -1.5 eV with the rearranged states that aren't counted.", "binding_eV": {"HSE06": 0.2}}, {"fermi_level": "mid-gap", "reaction": "Mo_In(+3) + Zn_In(-1) → Mo_In–Zn_In(+2)", "binding_eV": {"HSE06": 1.39}}, {"fermi_level": "the conduction band's bottom", "reaction": "Mo_In(+1) + Zn_In(-1) → Mo_In–Zn_In(+1) + e⁻", "binding_eV": {"HSE06": 0.74}}], "between_neutral_defects_in_HSE06": {"binding_eV": {"HSE06": 2.53}, "with_their_carriers_in_the_crystal": ["Mo_In–Zn_In(+1)", "Mo_In(+1)"]}, "further_apart_in_r2SCAN": {"charge": 2, "about": "Some pairings beyond nearest neighbours, on the nearest pair's kinds of site, each relaxed once at its spin, with no search. A negative energy means that it's bound more strongly.", "pairings": [{"sites_apart_Å": 5.08, "energy_above_the_nearest_pair_eV": {"r2SCAN": 0.51}}, {"sites_apart_Å": 5.08, "energy_above_the_nearest_pair_eV": {"r2SCAN": 0.59}}, {"sites_apart_Å": 5.13, "energy_above_the_nearest_pair_eV": {"r2SCAN": 0.53}}, {"sites_apart_Å": 5.13, "energy_above_the_nearest_pair_eV": {"r2SCAN": 0.54}}]}}, "stable_charges_in_HSE06": [2, 1], "charge_transition_levels": [{"transition": "(+2/+1)", "above_valence_band_eV": {"HSE06": 1.98, "PBE0": 2.34, "r2SCAN": 1.47, "r2SCAN_in_the_large_cell": 1.47}, "below_conduction_band_in_HSE06_eV": 0.63}], "levels_at_or_just_beyond_an_edge_in_HSE06": [{"transition": "(+1/0)", "above_valence_band_eV": {"HSE06": 2.76, "PBE0": 3.14, "r2SCAN": 2.16}, "below_conduction_band_in_HSE06_eV": -0.16, "below_conduction_band_in_PBE0_eV": 0.17}], "parts_alone": {"Mo_In": {"stable_charges_in_HSE06": [3, 2, 1], "charge_transition_levels": [{"transition": "(+3/+2)", "above_valence_band_eV": {"HSE06": 1.62, "PBE0": 1.98, "r2SCAN": 1.06, "r2SCAN_in_the_large_cell": 1.08}, "below_conduction_band_in_HSE06_eV": 0.99}, {"transition": "(+2/+1)", "above_valence_band_eV": {"HSE06": 2.31, "PBE0": 2.69, "r2SCAN": 1.7, "r2SCAN_in_the_large_cell": 1.71}, "below_conduction_band_in_HSE06_eV": 0.29}]}, "Zn_In": {"stable_charges_in_HSE06": [1, 0, -1], "charge_transition_levels": [{"transition": "(+1/0)", "above_valence_band_eV": {"HSE06": 0.6, "PBE0": 0.99, "r2SCAN": 0.01, "r2SCAN_in_the_large_cell": 0.01}, "below_conduction_band_in_HSE06_eV": 2.0}, {"transition": "(0/-1)", "above_valence_band_eV": {"HSE06": 0.81, "PBE0": 1.18, "r2SCAN": 0.52, "r2SCAN_in_the_large_cell": 0.52}, "below_conduction_band_in_HSE06_eV": 1.79}]}}, "states": [{"method": "HSE06", "charge": 2, "stable_for_fermi_levels_eV": [0.0, 1.98], "net_spin_μB": 0, "structure": "One Zn lies 0.40 Å from a 6-fold site of In, with 4 O at 1.96 to 2.16 Å. One Mo lies on a 6-fold site of In, with 6 O at 1.78 to 2.19 Å. Those two atoms are 3.72 Å apart.", "energy_eV": {"HSE06": 2922.188}, "of_which_Kumagai_Oba_correction_eV": 0.432, "nearest_atoms": ["Zn 0.22 1.19 -1.41", "Mo -0.22 -1.19 1.41", "O 1.15 -0.43 0.57", "O -0.74 -2.41 0.13", "O -0.77 -0.08 2.84", "O 1.11 -2.10 2.49", "O -1.01 2.54 -2.11", "O -1.56 -0.07 0.49", "O 1.22 2.39 -0.15", "O 1.67 0.19 -2.40", "O -1.08 -0.21 -2.42", "O -1.45 -2.58 2.58"], "next_state_found": {"method": "HSE06", "higher_by_eV": {"HSE06": 0.05}, "net_spin_μB": 0, "structure": "One Mo lies on a 6-fold site of In, with 6 O at 1.78 to 2.18 Å. One Zn lies on a 6-fold site of In, with 5 O at 2.02 to 2.53 Å. Those two atoms are 3.62 Å apart."}}, {"method": "HSE06", "charge": 1, "stable_for_fermi_levels_eV": [1.98, 2.6], "net_spin_μB": 1, "structure": "One Zn lies 0.40 Å from a 6-fold site of In, with 4 O at 1.96 to 2.15 Å. One Mo lies on a 6-fold site of In, with 6 O at 1.78 to 2.14 Å. Those two atoms are 3.67 Å apart. Its largest moments, in μB, are 0.81 on Mo.", "energy_eV": {"HSE06": 2924.164}, "of_which_Kumagai_Oba_correction_eV": 0.087, "nearest_atoms": ["Zn 0.25 1.17 -1.40", "Mo -0.25 -1.17 1.40", "O 1.21 -0.50 0.63", "O -1.53 -0.06 0.47", "O -0.98 2.54 -2.09", "O -0.87 -2.47 0.01", "O -0.85 -0.02 2.92", "O 1.26 2.36 -0.13", "O 1.71 0.17 -2.37", "O -1.38 -2.55 2.56", "O 1.24 -2.19 2.56", "O -1.04 -0.21 -2.43"], "next_state_found": {"method": "HSE06", "higher_by_eV": {"HSE06": 0.06}, "net_spin_μB": 1, "structure": "One Mo lies on a 6-fold site of In, with 6 O at 1.79 to 2.21 Å. One Zn lies on a 6-fold site of In, with 5 O at 2.02 to 2.20 Å. Those two atoms are 3.51 Å apart. Its largest moments, in μB, are 0.81 on Mo."}}, {"method": "HSE06", "charge": 0, "stable_for_fermi_levels_eV": null, "net_spin_μB": 2, "structure": "One Zn lies 0.30 Å from a 6-fold site of In, with 4 O at 1.99 to 2.14 Å. One Mo lies on a 6-fold site of In, with 6 O at 1.92 to 2.12 Å. Those two atoms are 3.59 Å apart. Its largest moments, in μB, are 1.62 on Mo.", "energy_eV": {"HSE06": 2926.925}, "of_which_Kumagai_Oba_correction_eV": 0}], "search": {"charges_tried": [-2, -1, 0, 1, 2, 3, 4, 5], "r2SCAN_relaxations_in_the_small_cell": 417, "r2SCAN_relaxations_in_the_main_cell": 31, "HSE06_relaxations": 12}, "host_crystal": {"lattice": "relaxed in r²SCAN", "primitive_cell_Å": ["5.0785 5.0785 5.0785", "5.0785 -5.0785 -5.0785", "-5.0785 5.0785 -5.0785"], "atoms_Å": ["In 0.0000 0.0000 0.0000", "In 0.0000 5.0785 0.0000", "In 0.0000 0.0000 -5.0785", "In 5.0785 0.0000 0.0000", "In -2.1945 5.0785 -2.5393", "In 7.2731 0.0000 -2.5393", "In 2.1945 0.0000 -2.5393", "In 2.8840 5.0785 -2.5393", "In 2.5393 2.8840 0.0000", "In 2.5393 2.1945 -5.0785", "In 7.6178 2.1945 0.0000", "In -2.5393 2.8840 -5.0785", "In 0.0000 2.5393 -7.2731", "In 5.0785 2.5393 2.1945", "In 5.0785 2.5393 -2.8840", "In 0.0000 2.5393 -2.1945", "O 0.9685 1.4232 -3.7361", "O 4.1100 3.6553 -1.3424", "O -0.9685 3.6553 -3.7361", "O 6.0471 1.4232 -1.3424", "O 0.9685 8.7339 -1.3424", "O 4.1100 -3.6553 -3.7361", "O -0.9685 6.5017 -1.3424", "O 6.0471 -1.4232 -3.7361", "O 1.3424 6.0471 -3.6553", "O 3.7361 -0.9685 -1.4232", "O 1.3424 4.1100 -1.4232", "O 3.7361 0.9685 -3.6553", "O 3.7361 6.0471 3.6553", "O 1.3424 -0.9685 -8.7339", "O 3.7361 4.1100 1.4232", "O 1.3424 0.9685 -6.5017", "O 1.4232 6.4210 0.9685", "O 3.6553 -1.3424 -6.0471", "O 3.6553 6.4210 -0.9685", "O 1.4232 -1.3424 -4.1100", "O 3.6553 3.7361 -4.1100", "O 1.4232 1.3424 -0.9685", "O 1.4232 3.7361 -6.0471", "O 3.6553 1.3424 0.9685"], "static_permittivity_in_r2SCAN_xx_yy_zz": [10.5, 10.5, 10.5], "supercells": {"small": {"atoms": 80, "nearest_image_Å": 10.2}, "main": {"atoms": 160, "nearest_image_Å": 14.4, "matrix": [[-1, 1, 0], [-1, -1, -2], [-1, -2, -1]], "k_point": [-0.02, 0.52, -0.25]}, "large": {"atoms": 320, "nearest_image_Å": 17.6}}}, "notes_on_the_results": {"notes_with_values_in_HSE06_unless_they_name_another_method": ["Zn_In(+1) has a state in which atoms of the host have joined or left their sites to take the further holes, which isn't counted. It would lie under the less positive charges for a Fermi level below 1.16 eV. The state that is given lies 0.91 eV above it.", "Zn_In(+2) has a state in which atoms of the host have joined or left their sites to take the further holes, which isn't counted. It would lie under the less positive charges for a Fermi level below 1.01 eV.", "In HSE06 the host traps a hole by itself, 0.11 eV from the band's edge, so a further one that a defect holds no more than 0.05 eV deeper isn't counted."]}, "run_times": ["search of many r²SCAN relaxations, four at a time, in the small cell, 12 runs (80 atoms): 680 to 2,500 s each on 16 vCPUs (AMD EPYC, Intel Xeon).", "r²SCAN relaxation, in the main cell, 36 runs: 64 to 337 s each on 8 vCPUs (AMD EPYC, Intel Xeon).", "HSE06 band edges, in the primitive cell (40 atoms): 15 s on 32 vCPUs (AMD EPYC).", "r²SCAN band edges, in the primitive cell, 2 runs (40 atoms): 7 to 12 s each on 32 vCPUs (AMD EPYC).", "HSE06 relaxation, in the main cell, 13 runs: 6 to 32 s each on one H100.", "r²SCAN relaxation, in the large cell: 54 s on 32 vCPUs (AMD EPYC).", "r²SCAN relaxation, in the large cell, 4 runs: 7 to 26 s each on one H100.", "PBE0 relaxation, in the main cell, 5 runs: 6 to 12 s each on one H100.", "PBE0 band edges, in the primitive cell (40 atoms): 12 s on 32 vCPUs (AMD EPYC)."]}